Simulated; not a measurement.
{"formula": "CsZnCrSe3", "space_group": "P2_1/m", "property": "refractive index and optical absorption", "method": {"name": "r²SCAN+rVV10 by independent particles, moved to HSE06's gap, without excitons, local fields, phonons or spin–orbit coupling", "program": "dft", "known_error": "We have no test on magnets, and in our tests on 54 other crystals with direct gaps over 1.2 eV, it missed the refractive index measured below the gap by 3% on average."}, "notes": ["In a magnet one shift for all transitions is crude, and those within an ion's own shell, which colour many such crystals, are missing.", "HSE06 can open a false gap in a magnetic chalcogenide, pnictide or intermetallic compound of V, Cr, Fe, Co or Ni that is really a metal, or make a real gap far too wide: in one of our tests three times the measured one.", "The onsets share the error of HSE06's gap. In our tests on 44 magnetic insulators of 3d metals, HSE06 missed the measured gap, mostly an edge of absorption, by 0.7 eV on average, and was usually too wide.", "Coordinates of k are in the reciprocal axes of the conventional cell.", "The remaining notes are on the crystal's structure and ground state.", "Without a U, the gap in r²SCAN+rVV10 of a compound with moments on an open d shell can be several times too narrow.", "r²SCAN+rVV10 can choose the wrong magnetic order, or give one to a crystal that really has none."], "caution": "Some of these results are doubtful; see the notes after them.", "structure": {"cell": {"a": 9, "b": 3.885, "c": 10.024, "beta": 114.5}, "sites": [["Cs", "2e", 0.2326, 0.25, 0.2545], ["Zn", "2e", 0.0817, 0.25, 0.6122], ["Cr", "2e", 0.6672, 0.25, 0.1362], ["Se", "2e", 0.1381, 0.25, 0.8658], ["Se", "2e", 0.5181, 0.25, 0.8648], ["Se", "2e", 0.7797, 0.25, 0.4372]], "relaxed_in": "r²SCAN+rVV10", "starting_structure": "a calculated one from the Open Quantum Materials Database"}, "values": {"refractive_index_at_long_wavelengths": 2.56, "electronic_permittivity": 6.53, "refractive_index_at_589_nm": 3.12, "refractive_index_at_589_nm_by_polarisation": {"at 19° from a": 2.68, "at 43° from c": 3.23, "along b": 3.41}, "birefringence_at_long_wavelengths": 0.237, "birefringence_at_589_nm": 0.722, "abbe_number": null, "onset_of_direct_absorption_at_1_per_μm_eV": 1.93, "onset_above_band_gap_eV": 0.3, "onset_of_direct_absorption_at_10_per_μm_eV": 2.32, "direct_absorption_at_589_nm_per_μm": 2.6, "efficiency_of_an_ideal_solar_cell_0.5_μm_thick_by_direct_absorption_percent": 20.9}, "ground_state": {"method": "r²SCAN+rVV10", "program": "dft", "energy_above_hull_meV_per_atom": 36, "magnetic_order": "ferromagnetic", "kind_of_order_is_decided_in_this_method": false}, "notes_on_the_results": {"notes": ["Every transition is moved up by 0.44 eV, which makes the least direct gap 1.75 eV, as in HSE06. The band gap in HSE06 is 1.64 eV, and without phonons nothing is absorbed between the two.", "The transition across r²SCAN+rVV10's least direct gap, at the zone-boundary point k = (0, 0, 0.5), is weak: its Kane energy 2|p|²/m is 0.41 eV, as a mean over polarisations. The first transition at that point whose mean Kane energy is 1 eV or more lies 0.77 eV higher.", "Some polarisation reaches 1 per μm at 1.80 eV, and at 2.09 eV all of them do, a spread of 0.30 eV. The first polarisation lies at 10° from a and the last at 47° from c, 58° apart.", "Up to 9 eV, the mean ε₂, smoothed by 0.1 eV, has peaks of 4.4 at 2.6 eV and 7.4 at 5.9 eV.", "Light of 589 nm lies above the direct gap, so the index there is the real part of a complex one, which we haven't tested and which can change fast with the wavelength. The mean index rises by 0.1223 from 656 to 486 nm, for an Abbe number of 17.4, which doesn't count, since the crystal absorbs at or near those wavelengths.", "Sunlight (AM1.5G) offers 24.4 mA/cm² above the band gap of 1.64 eV, of which a film 500 nm thick on a mirror, with no reflection at its front, absorbs 17.1 by direct transitions. With only the radiative loss of a perfect absorber with that gap, a film's efficiency would be 20.9%.", "The remaining notes are on the crystal's structure and ground state.", "The magnetic order is undecided, since the lowest states are too close to rank with confidence.", "The gap depends on the order: in r²SCAN+rVV10 and on the same k-points, another state, with opposed spins and no net moment, has a gap that is 0.10 eV wider."]}, "run_times": {"this_property": ["HSE06 single point with band energies (12 atoms, 30 k-points, bands at 7 k-points, spin-polarised): 69 s on 16 vCPUs (Intel Xeon).", "PBEsol+U single point (12 atoms, 12 k-points, spin-polarised): 10 s on 4 vCPUs (Intel Xeon).", "HSE06 single point (12 atoms, 30 k-points, spin-polarised): 34 s on 16 vCPUs (AMD EPYC).", "r²SCAN+rVV10 single point with independent-particle optics (12 atoms, 120 k-points, 60-point k-mesh for the optics, 154 bands, k·p interpolation between the k-points, spin-polarised): 83 s on 16 vCPUs (Intel Xeon).", "r²SCAN+rVV10 single point with independent-particle optics (12 atoms, 120 k-points, 1 k-point for the optics, 29 empty bands, spin-polarised): 36 s on 16 vCPUs (AMD EPYC).", "Together these used 60 vCPU-minutes."]}}